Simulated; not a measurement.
{"formula": "Mg4CoIn", "space_group": "Immm", "property": "magnetic moments under pressure", "method": {"name": "r²SCAN, from cells of slightly less and more volume with the shape and atoms relaxed, at 0 K", "program": "dft", "known_error": "In our tests of r²SCAN on three strongly magnetic metals, the net moment's fall with pressure was within 12% of the measured one in two of them, but three times too small in YFe₂, and in 29 crystals whose d ln m/d ln V was 1 or more, another meta-GGA found no magnetic order in half, and typically differed by a factor of two in the rest."}, "notes": ["The remaining notes are on the crystal's structure and ground state.", "r²SCAN puts the magnetic metals Cr, Fe and Co too low in energy beside many of their compounds, so one that has been made can seem unstable, most of all where that element is among its competing phases.", "r²SCAN can give a metal moments that are too large, or that the real one lacks, and can choose the wrong order."], "caution": "The crystal's structure or ground state is in some doubt; see the notes after the results.", "values": {"log_moment_slope_with_log_volume": 0.78, "hydrostatic_bulk_modulus_GPa": 47.7}, "structure": {"cell": {"a": 4.957, "b": 7.201, "c": 13.648}, "sites": [["Mg", "4g", 0, 0.3014, 0], ["Mg", "4i", 0, 0, 0.1735], ["Mg", "8l", 0, 0.2576, 0.3732], ["Co", "4e", 0.2605, 0, 0], ["In", "4j", 0.5, 0, 0.3115]], "relaxed_in": "r²SCAN", "starting_structure": "a calculated one from the Alexandria database"}, "ground_state": {"method": "r²SCAN", "program": "dft", "energy_above_hull_meV_per_atom": 58, "magnetic_order": "antiferromagnetic"}, "notes_on_the_results": {"notes": ["With 2% less and more volume (steps of 0.02 in ln V), and the shape and atoms relaxed, in the same magnetic order, the pressure changes by +1.00 and −0.91 GPa, which is a bulk modulus of 47.7 GPa. Each 1% of volume changes a by 0.29%, b by 0.42% and c by 0.29%.", "The integral of the spin density's size, which is 0.32 μB per atom, changes by −1.59% when squeezed and by +1.53% when stretched, so d ln m/d ln V is 0.78.", "The remaining notes are on the crystal's structure and ground state.", "In its magnetic order, a distortion shifts atoms by up to 0.02 Å, which is averaged out in the structure that is given."]}, "run_times": {"this_property": ["r²SCAN relaxation in a fixed cell, 9 runs (24 atoms, 200 k-points, spin-polarised): from 47 s (3 steps) to 2.8 min (4 steps) on 16 vCPUs, summing to 12 min."]}}